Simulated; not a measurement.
{"formula": "Ce3AlVS7", "space_group": "P6_3", "property": "refractive index and optical absorption", "method": {"name": "r²SCAN by independent particles, moved to HSE06's gap, without excitons, local fields, phonons or spin–orbit coupling", "program": "dft", "known_error": "We have no test on magnets, and in our tests on 54 other crystals with direct gaps over 1.2 eV, it missed the refractive index measured below the gap by 3% on average."}, "notes": ["Spin–orbit coupling, which is left out, splits a partly filled f shell, and may change the gap and this spectrum markedly.", "HSE06 can open a false gap in a magnetic chalcogenide, pnictide or intermetallic compound of V, Cr, Fe, Co or Ni that is really a metal, or make a real gap far too wide: in one of our tests three times the measured one.", "The onsets share the error of HSE06's gap. In our tests on 44 magnetic insulators of 3d metals, HSE06 missed the measured gap, mostly an edge of absorption, by 0.7 eV on average, and was usually too wide.", "The remaining notes are on the crystal's structure and ground state.", "r²SCAN leaves the 4f electron of trivalent Ce at the Fermi level, which can make an insulator a metal. A partly filled 4f shell has several states in r²SCAN, and a calculation can end in one that is up to 0.1 eV per atom above the lowest.", "r²SCAN can choose the wrong magnetic order, or give one to a crystal that really has none."], "caution": "Some of these results are doubtful; see the notes after them.", "values": {"refractive_index_at_long_wavelengths": 2.44, "electronic_permittivity": 5.96, "refractive_index_at_589_nm": 2.59, "refractive_index_at_589_nm_by_polarisation": {"across c": 2.59, "along c": 2.6}, "birefringence_at_long_wavelengths": 0.001, "birefringence_at_589_nm": 0.007, "abbe_number": null, "onset_of_direct_absorption_at_1_per_μm_eV": 2.53, "onset_above_band_gap_eV": 0.01, "onset_of_direct_absorption_at_10_per_μm_eV": 2.97, "direct_absorption_at_589_nm_per_μm": 0, "efficiency_of_an_ideal_solar_cell_0.5_μm_thick_by_direct_absorption_percent": 11.4}, "structure": {"cell": {"a": 10.044, "c": 6.147}, "sites": [["Ce", "6c", 0.1476, 0.3757, 0], ["Al", "2b", "1/3", "2/3", 0.4222], ["V", "2a", 0, 0, 0.3179], ["S", "2b", "1/3", "2/3", 0.7843], ["S", "6c", 0.0928, 0.2293, 0.5703], ["S", "6c", 0.0981, 0.5768, 0.2774]], "relaxed_in": "r²SCAN", "starting_structure": "a calculated one from the Materials Project"}, "ground_state": {"method": "r²SCAN", "program": "dft", "energy_above_hull_meV_per_atom": 0, "magnetic_order": "antiferromagnetic", "kind_of_order_is_decided_in_this_method": false}, "notes_on_the_results": {"notes": ["Every transition is moved up by 1.58 eV, which makes the least direct gap 2.53 eV, as in HSE06. That is also its band gap, to within 0.02 eV.", "The transition across r²SCAN's least direct gap, at Γ, is forbidden or nearly so: its Kane energy 2|p|²/m is under 0.01 eV. No transition at that point up to 3.0 eV higher has a mean Kane energy of 1 eV.", "Up to 10 eV, the mean ε₂, smoothed, has peaks of 2.5 at 3.1 eV and 9.3 at 7.8 eV.", "The mean index rises by 0.2704 from 656 to 486 nm, for an Abbe number of 5.9, which doesn't count, since the crystal absorbs at or near those wavelengths.", "Sunlight (AM1.5G) offers 5.9 mA/cm² above the band gap of 2.52 eV, of which a film 500 nm thick on a mirror, with no reflection at its front, absorbs 5.6. With only the radiative loss of a perfect absorber with that gap, a film's efficiency would be 11.4%. That is as uncertain as the absorption near the edge.", "The shift exceeds the gap that it corrects, so the strength of the absorption near the edge is uncertain. Where that absorption is strong, the index is uncertain too, even at long wavelengths. In a magnet one shift for all transitions is crude, and those within an ion's own shell, which colour many such crystals, are missing. r²SCAN misplaces the f levels of Ce, so the transitions from or to them are unreliable.", "The remaining notes are on the crystal's structure and ground state.", "The magnetic order is undecided, since the lowest states are too close to rank with confidence.", "Beside the open 4f shell of trivalent Ce, the gap in r²SCAN usually opens at the 4f levels, and one of this size was typically a third of HSE06's in our tests."]}, "run_times": {"this_property": ["HSE06 single point with band energies (24 atoms, 16 k-points, bands at 2 k-points, spin-polarised): 31 min on 16 vCPUs (AMD EPYC).", "r²SCAN single point with independent-particle optics, 2 runs (24 atoms, 72 k-points, spin-polarised): 11 min (1 k-point for the optics, 117 empty bands) and 2.0 h (182 empty bands) on 16 vCPUs (AMD EPYC).", "Together these used 43 vCPU-hours."]}}